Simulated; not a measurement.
{"formula": "Y2Si(PO4)2(P2O7)", "space_group": "P2_12_12", "property": "Pockels effect", "method": {"name": "r²SCAN perturbation theory for χ⁽²⁾, the Raman tensors, the Born charges and the vibrations at Γ, in a clamped cell at 0 K and at low optical frequency", "program": "The DFT code, with our own scripts for combining those by Veithen, Gonze and Ghosez's formula", "known_error": "In our tests on ten bulk crystals with gaps over 1.5 eV in r²SCAN, a main entry was typically 16% from the measured one and 0.6 to 1.3 times it, but three or four times off against films of AlN and GaN, and other entries were rougher."}, "notes": ["r is in Voigt's notation, with x, y and z along a, b and c. Symmetry gives the entries that aren't listed, and all change sign in the inverted crystal.", "Each largest value is over all polarisations of the light and directions of the field. The field's sense, which isn't given, is the one that makes r positive, and its parts' signs follow that.", "A field E changes the refractive index n by −n³rE/2.", "The remaining notes are on the crystal's structure and ground state.", "The gap in r²SCAN is typically 20 to 30% too narrow, by our tests."], "caution": "Some of these results are doubtful; see the notes after them.", "structure": {"cell": {"a": 7.008, "b": 16.356, "c": 5.461}, "sites": [["Y", "4c", 0.0938, 0.2837, 0.1324], ["Si", "2a", 0, 0, 0.5374], ["P", "4c", 0.088, 0.1692, 0.686], ["P", "4c", 0.1349, 0.4273, 0.6507], ["O", "2b", 0, 0.5, 0.5707], ["O", "4c", 0.0717, 0.0726, 0.7176], ["O", "4c", 0.0773, 0.7922, 0.8308], ["O", "4c", 0.0871, 0.1856, 0.4153], ["O", "4c", 0.093, 0.3981, 0.9033], ["O", "4c", 0.1226, 0.3656, 0.4512], ["O", "4c", 0.1645, 0.97, 0.3504], ["O", "4c", 0.2354, 0.6986, 0.1749]], "relaxed_in": "r²SCAN", "starting_structure": "a calculated one from the Materials Project"}, "values": {"largest_r_pm_per_V": 0.6, "largest_n3r_pm_per_V": 2.42, "largest_n3r_over_the_permittivity_along_the_field_pm_per_V": 0.38, "of_the_largest_r": {"light_polarised": "at θ = 45° from z and φ = 90° from x", "field": "along a", "electrons_part_pm_per_V": 0.12, "ions_part_pm_per_V": 0.48, "clamped_permittivity_along_the_field": 6.45, "vibrations_that_give_most": [{"frequency_cm-1": 278, "part_pm_per_V": 0.23, "kinetic_energy": "78% on O and 15% on Y"}, {"frequency_cm-1": 317, "part_pm_per_V": -0.14, "kinetic_energy": "69% on O, 16% on P and 10% on Y"}, {"frequency_cm-1": 25, "part_pm_per_V": 0.14, "kinetic_energy": "74% on O, 11% on Y and 11% on P"}]}, "r_pm_per_V": {"r41": -0.6, "r52": -0.29, "r63": -0.13}, "electrons_parts_pm_per_V": {"r41": -0.12, "r52": -0.13, "r63": -0.13}, "ions_parts_pm_per_V": {"r41": -0.48, "r52": -0.16, "r63": 0.0}, "refractive_indices_for_light_polarised": {"along a": 1.571, "along b": 1.585, "along c": 1.597}}, "ground_state": {"method": "r²SCAN", "program": "dft", "energy_above_hull_meV_per_atom": 11, "magnetic_order": "none"}, "notes_on_the_results": {"notes": ["The electrons' response keeps r²SCAN's own gap, which is about 6.5 eV on its k-mesh, though a mesh can miss the band edges. The cell is clamped, as above its acoustic resonances, so the part that a piezoelectric strain adds is left out.", "With the force constants stiffer by an assumed error of 0.06 eV/Å², the largest r would be about 0.50 pm/V. With them as much softer, it could change far more.", "The product n³r is largest for about the same light and field as r.", "The ratio of n³r to the clamped permittivity along the field is largest for about the same light and field as r."]}, "run_times": {"this_property": ["r²SCAN DFPT Raman tensors and χ⁽²⁾ with their ground state (44 atoms, 9 k-points, 24-point k-mesh for the density and further k-points of its own for the field's response): 3.8 min on 16 vCPUs (Intel Xeon).", "r²SCAN DFPT Γ-point phonons, permittivity and Born charges with their ground state (44 atoms, 18 k-points, further k-points of its own for the field's response): 3.1 min on 16 vCPUs (AMD EPYC).", "Together these used 1.8 vCPU-hours."]}}